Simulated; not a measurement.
{"formula": "NiV(BO3)2", "space_group": "P-1", "property": "altermagnetism and spin splitting", "method": {"name": "r²SCAN+U (U = 2.4 eV on Ni and 1 eV on V)", "program": "dft", "known_error": "Its classing of a given order agreed with a second analysis for all 137 antiferromagnets in our tests, so it is as sure as the calculated order and structure."}, "notes": ["The remaining notes are on the crystal's structure and ground state.", "The crystal's structure is within 0.1 Å of space group R-3.", "In our tests on oxides, the gap in r²SCAN with a U missed measured ones by 0.5 eV on average, and was about as often too wide as too narrow.", "r²SCAN+U can choose the wrong magnetic order, or give one to a crystal that really has none.", "With a U, an order of the d orbitals can distort a crystal far more than it really does."], "structure": {"cell": {"a": 4.584, "b": 4.596, "c": 5.466, "alpha": 90.48, "beta": 114.58, "gamma": 119.59}, "sites": [["Ni", "1a", 0, 0, 0], ["V", "1g", 0, 0.5, 0.5], ["B", "2i", 0.4928, 0.2448, 0.7405], ["O", "2i", 0.1996, 0.466, 0.2607], ["O", "2i", 0.203, 0.2643, 0.7402], ["O", "2i", 0.4806, 0.9405, 0.742]], "relaxed_in": "r²SCAN+U (U = 2.4 eV on Ni and 1 eV on V)", "starting_structure": "a calculated one from the Open Quantum Materials Database"}, "values": {"is_altermagnet": false, "largest_spin_moment_within_a_sphere_μB": 1.72}, "ground_state": {"method": "r²SCAN+U", "program": "dft", "energy_above_hull_meV_per_atom": 14, "magnetic_order": "antiferromagnetic"}, "notes_on_the_results": {"notes": ["In the calculated order, spins are opposed in all of the Ni–V pairs at 3.56 Å and in half at 3.58 Å. The real crystal's pattern can be another.", "It isn't an altermagnet, since a translation takes one spin's atoms to the other's, which makes the two spins' bands the same at every k-point. None of the orders that were searched is one.", "The remaining notes are on the crystal's structure and ground state.", "The crystal's relaxation began in space group R-3 with 10 atoms in the primitive cell, and didn't keep that symmetry."]}}